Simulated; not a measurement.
{"formula": "Zr5RuSb2", "space_group": "I4/mcm", "property": "Mössbauer parameters", "of": {"nucleus": "99Ru"}, "method": {"name": "r²SCAN", "program": "dft", "known_error": "In our tests its isomer shifts missed 11 measured ones by 0.06 mm/s on average, of a range of 1.9."}, "notes": ["The parameters are for atoms at rest. Velocities are for the γ ray of 89.4 keV. The coupling is eQVzz, for the excited level's tabulated quadrupole moment Q of +231 mb (Stone, IAEA, INDC(NDS)-0833, 2021).", "The isomer shift is against Ru metal, from the density at the nucleus by a straight line that is fitted to the measured shifts of 11 sites. Four of those are complex ions, which we calculated in salts of our own choice. We haven't compared this nucleus's calculated couplings with measured ones.", "Spin–orbit coupling is left out, which can move the gradients at and beside Sb. In our tests it moved some heavy elements' by next to nothing, and Bi's in Bi₂Se₃ by over half."], "values": {"sites": {"Ru": {"isomer_shift_mm_per_s": 0.22, "quadrupole_coupling_mm_per_s": -0.49, "Vzz_1e21_V_per_m2": -6.28, "asymmetry": 0, "Vzz_axis": "along c (towards a neighbouring Ru)"}}}, "structure": {"cell": {"a": 11.089, "c": 5.649}, "sites": [["Zr", "4b", 0, 0.5, 0.25], ["Zr", "16k", 0.0732, 0.2055, 0], ["Ru", "4a", 0, 0, 0.25], ["Sb", "8h", 0.1628, 0.6628, 0]], "relaxed_in": "r²SCAN", "starting_structure": "a calculated one, made by putting other elements into a structure from the Materials Project or the Crystallography Open Database and relaxing it with the learned potential PET-OMat"}, "ground_state": {"method": "r²SCAN", "program": "dft", "energy_above_hull_meV_per_atom": 74, "magnetic_order": "none"}, "notes_on_the_results": {"notes": ["By Löwdin's projections, Ru's d orbitals hold 7.31 electrons, and dxy + dx²−y² − (dxz + dyz)/2 − dz² is −0.08, with z along the axis of Vzz. These counts move charge from anions to cations, so they compare only between sites with like neighbours, and to about 0.03 electron. A positive imbalance makes Vzz more positive, but uneven p orbitals, which aren't counted, often outweigh it."]}, "run_times": {"this_property": ["r²SCAN single point with electric field gradients, 2 runs (16 atoms): 15 s (320 k-points) and 21 s (648 k-points) on 16 vCPUs (Intel Xeon).", "r²SCAN single point (16 atoms, 320 k-points): 40 s on 16 vCPUs (Intel Xeon).", "Together these used 20 vCPU-minutes."]}}